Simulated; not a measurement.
{"formula": "V3CoRu2", "space_group": "P4/mmm", "property": "magnetic ground state among collinear orders", "method": {"name": "r²SCAN", "program": "dft", "known_error": "On metals of V to Ni other than oxides and halides in our tests, it told rightly whether a magnet has a net moment or is an antiferromagnet in 82 of 96, made strong magnets' net moments 14% too large on average, and gave moments to 13 of 22 that have no magnetic order. Its competing phases and elements may have used any of our builds. Put on one zero, their energies agreed within 0.13 meV per atom in nine of ten, but about one magnetic run in fifty ended in another state."}, "notes": ["The moments are spins alone, and a site's is that within a sphere whose radius is about 0.4 of its atom's shortest bond.", "A label such as V1 counts that element's sites, in the structure's order.", "The polarisation is averaged over about 0.1 eV.", "Moments that are too large can reverse the polarisation's sign, as they do in iron.", "r²SCAN puts the magnetic metals Cr, Fe and Co too low in energy beside many of their compounds, so one that has been made can seem unstable, most of all where that element is among its competing phases.", "In our tests r²SCAN made most magnetic metals' net moments too large, a few by over half. A weak moment can be several times too large, and even a large one may not be real."], "caution": "Some of these results are doubtful; see the notes after them.", "values": {"magnetic_order": "ferrimagnetic", "kind_of_order_is_decided_in_this_method": true, "net_moment_μB_per_formula_unit": 2.46, "magnetisation_T": 0.37, "site_moments_μB": {"V1": -0.68, "V2": 0.82, "Co": 1.58, "Ru": -0.06}, "spin_polarisation_at_fermi_level_percent": 15, "list_of_orders": [{"order": "the ground state's order (spins opposed in none of the Co–V2 pairs at 2.51 Å, none of the V1–V1 pairs at 2.97 Å, none of the Co–Co pairs at 2.97 Å and all of the V1–V2 pairs at 3.04 Å)", "energy_meV_per_magnetic_atom": 0}, {"order": "parallel spins", "energy_meV_per_magnetic_atom": 4.3}, {"order": "spins opposed in half of the Co–V2 pairs at 2.51 Å, half of the V1–V1 pairs at 2.97 Å, half of the Co–Co pairs at 2.97 Å and none of the V1–V2 pairs at 3.04 Å (0.3 to 0.6 μB on V)", "energy_meV_per_magnetic_atom": 44}]}, "structure": {"cell": {"a": 2.971, "c": 8.81}, "sites": [["V", "1a", 0, 0, 0], ["V", "2g", 0, 0, 0.3449], ["Co", "1d", 0.5, 0.5, 0.5], ["Ru", "2h", 0.5, 0.5, 0.1722]], "relaxed_in": "r²SCAN", "starting_structure": "a calculated one from the Alexandria database"}, "ground_state": {"method": "r²SCAN", "program": "dft", "energy_above_hull_meV_per_atom": 30}, "notes_on_the_results": {"notes": ["By their coarse meshes of k-points, the list's energies can be several meV off.", "Spins are parallel out to 2.97 Å, and opposed in all of the V1–V2 pairs at 3.04 Å and in none of the V2–V2 pairs at 4.04 Å.", "This is the lowest state found from 15 collinear starts. The list's distances and energies, per V or Co atom, are from rougher runs with fewer k-points, on the structure relaxed from parallel spins. Some spins of a parallel start turned over by themselves, so there is no relaxed parallel state to compare with. The list leaves out further states, from +45 up."]}}